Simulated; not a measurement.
{"formula": "HoErO2(CN2)", "space_group": "P3m1", "property": "band gap", "method": {"name": "HSE06, without phonons or spin–orbit coupling", "program": "our DFT code", "known_error": "In our tests on crystals other than halides to which it gave 4 to 6 eV, HSE06 missed 14 measured band gaps by 0.4 eV on average, nearly always too narrow, and 28 edges of absorption by as much, either way."}, "notes": ["Real 4f levels can lie within the gap, and absorb light below it.", "Coordinates of k are in the reciprocal axes of the conventional cell.", "The remaining notes are on the crystal's structure and ground state.", "Ho and Er are calculated as trivalent, with their 4f electrons held in the core, so those moments and levels are left out. Their PAW files are pslibrary's, regenerated with an added f projector that was set by agreement with VASP."], "values": {"band_gap_eV": 5.22, "gap_type": "direct", "valence_top_at": "Γ", "conduction_bottom_at": "Γ", "least_direct_gap_eV": 5.22}, "structure": {"cell": {"a": 3.668, "c": 8.12}, "sites": [["Ho", "1a", 0, 0, 0], ["Er", "1b", "1/3", "2/3", 0.3529], ["C", "1c", "2/3", "1/3", 0.6759], ["O", "1a", 0, 0, 0.28], ["O", "1b", "1/3", "2/3", 0.075], ["N", "1c", "2/3", "1/3", 0.5249], ["N", "1c", "2/3", "1/3", 0.827]], "relaxed_in": "r²SCAN", "starting_structure": "a calculated one from the Open Quantum Materials Database"}, "ground_state": {"method": "r²SCAN", "program": "our DFT code", "energy_above_hull_meV_per_atom": 0, "band_gap_eV": 4.39, "magnetic_order_without_4f_moments": "none"}, "notes_on_the_results": {"notes": ["The valence bands are as high at a point near k = (0.05, 0, 0.11), to within 0.01 eV."]}, "run_times": {"this_property": ["Our DFT code, HSE06 single point with band energies (7 atoms, 75 k-points, bands at 5 k-points): 28 s on 16 vCPUs (Intel Xeon)."]}}